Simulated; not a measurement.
{"film": "amorphous InGaZnO₄ of low density (5.24 g/cm³)", "defect": "an oxygen vacancy", "method": "Plane-wave PAW DFT in VASP 6.6.1, with the potentials In_d, Ga_d_GW, Zn, O and H, at 450 eV, in a periodic amorphous cell of about 72 metal atoms, made self-consistent at the one k-point (¼, ¼, ¼). Each run begins with a rough one in PBEsol, which in a charged cell gives a BRMIX warning, as it starts from neutral atoms. Every run is a single point at a structure that r²SCAN relaxed in our DFT code, in a cell that a learned potential had quenched. A defect's structure is a minimum from a search about one site. It needn't be the lowest there, nor its charge the stable one. The cell has one defect for about 100 O, and a uniform background cancels any charge. Its O are matched to the perfect film's by the least movement, which also names any vacant site, and a distance from the defect is from the nearest of that site and its H. r²SCAN and LAK are meta-GGAs, and HSE06 is a screened hybrid. A shift is a core electron's binding energy, as XPS sees it, less its element's mean in the perfect cell. An initial-state shift has no hole, and is that of the depth of r²SCAN's 1s level, for the metals too. A shift with the hole comes from the cost in total energy of taking an electron from one atom's O 1s, In 3d, Ga 2p or Zn 2p shell and out of the cell, while the valence electrons relax, without spin, and the atoms and the other core electrons are held. That cost less the 1s level's depth is set against its mean over eight O, or two atoms of that metal, drawn at random from the perfect cell, and the difference is added to the initial-state shift. A defect's cell is aligned with the perfect one on the levels of the half of the atoms that lie furthest from the defect. The atoms described are any hydroxyl's O, the nearest metal to any H on metal and, where electrons are trapped, the nearby metal or pair of metals whose spheres gain most s electrons in r²SCAN. Beside an H, those must also match the metals that hold the electrons in our DFT code. If that leaves no O or no metal, the most changed one is added, which is that within 4 Å whose 1s level the defect moves most, up or down. In, Ga and Zn count as bonded to O within 2.65, 2.35 and 2.5 Å, and to H within 2.45, 2.2 and 2.25, and H to O within 1.3.", "film's_making": "The film is modelled by 8 cubic, periodic and stoichiometric cells of 168 atoms, with no surface and no hydrogen of their own. A learned potential cooled each from a melt, at 10 K/ps from 1,900 to 700 K, in a swollen box that it then released, which left it less dense, with wider voids. r²SCAN relaxed the cells to zero pressure, though a cube keeps a shear stress of about 1 GPa, and aged them: it put a vacancy (neutral, and +2) or a proton at each O, or a hydride beside each metal atom, relaxed, undid that and relaxed again, and kept any form that was over 0.04 eV lower with no O–O or metal–metal bond. A wider search can still find lower ones. A sputtered or ALD film isn't made so, and its structure may differ.", "known_errors": "An initial-state shift can have the wrong sign beside a defect: in our first 450 or so defects, r²SCAN's hole added 0.4 to 1.0 eV at a hydroxyl, and took 0.3 to 1.0 eV from a metal with trapped electrons, 0.2 ± 0.1 from a hydride's metal and 0.1 ± 0.2 from an O beside a vacancy. Beside a charged defect that was alone, with no free carriers, the shifts would be roughly 0.2 eV higher for each positive charge and lower for each negative one, which can be 100% of them, and that isn't added. The few drawn atoms leave the zero of the shifts with a hole unsure by about 0.04 eV, or 8% of a shift of 0.5 eV. In five defects' cells, a cutoff of 600 eV or four k-points moved r²SCAN's shifts by at most 0.01 eV, or 2% of their mean size. Between gases, such shifts were within about 5% of those of PySCF with all electrons, though each metal had only two or three gases. No larger cell was tried, and no second code has repeated a film.", "lab_check": "Against hydroxyls' measured O 1s shifts in eight crystalline hydroxides and oxyhydroxides, r²SCAN's were 14% (0.16 eV) off on average, mostly too small, which passes our bar of 25%. LAK's and HSE06's were 12% off. In amorphous InGaZnO₄, ZnGa₂O₄ and ZnAl₂O₄, seven separations of O 1s from a metal's line, less the same in that metal's own oxide, were 92% (0.23 eV) off in r²SCAN, which misses that bar, though the sources themselves scatter by 0.1 to 0.3 eV. The shifts of metal–metal bonds in GaSe and InSe had the right sign and were 33% too small, but are too few for a test. No shift at a vacancy or a hydride was checked.", "series": "XPS shifts: oxygen vacancies in amorphous InGaZnO₄ of low density (5.24 g/cm³)", "cell": {"name": "cell 3, site 79", "atoms_with_no_defect": "In24 Ga24 Zn24 O96", "side_Å": 13.47, "film's_density_g/cm³": 5.24}, "charge": "0", "metals_about_the_vacant_site_in_the_perfect_film": "In3Zn", "atoms_within_4_Å_of_the_defect_or_described_below,_by_their_numbers_in_this_cell,_xyz_in_Å": "the vacant site: 0.00 0.00 0.00; In 1: -0.82 -1.20 0.16; In 11: 1.23 0.05 1.54; O 146: -2.02 0.19 -0.88; O 80: 1.90 1.68 0.23; O 128: 0.45 -2.51 -0.80; Zn 69: 1.76 1.26 -1.71; In 22: -2.01 1.86 0.48; O 154: -0.78 2.87 -0.91; O 153: -0.60 2.57 1.85; In 6: -1.59 1.27 -2.55; O 97: 0.37 1.14 -3.08; O 78: 2.78 -0.49 -1.75; Zn 52: 0.57 3.26 0.49; O 108: 2.71 -1.55 1.32; In 21: 2.52 -2.24 -0.64; O 75: -2.57 -2.28 0.69; O 121: -3.09 0.62 1.73; O 90: 2.00 0.58 3.35; O 96: -0.79 0.08 3.88", "atoms": [{"line": "O 1s of atom 80", "is": "the most changed O within 4 Å", "neighbours_(and_how_many_O_each_metal_has)": "Zn at 1.87 Å (3 O), Zn at 1.98 Å (4 O), Zn at 2.08 Å (4 O), In at 2.20 Å (3 O)", "from_the_defect_Å": 2.55, "in_the_perfect_film": "Zn at 1.88 Å (4 O), Zn at 2.01 Å (4 O), Zn at 2.09 Å (4 O), In at 2.20 Å (5 O)", "moved_from_there_Å": 0.31, "initial-state_shift_in_r²SCAN_eV": 0.34, "of_which_the_change_from_the_perfect_film_eV": 0.35, "shift_with_the_hole_eV": {"r²SCAN": 0.05, "LAK": 0.0, "HSE06": 0.0}}, {"line": "In 3d of atom 11", "is": "a metal with a share of the trapped electrons", "neighbours": "O at 2.03, 2.19 and 2.20 Å; nearest metal In at 2.77 Å", "from_the_defect_Å": 1.98, "in_the_perfect_film": "O at 2.02, 2.09, 2.20, 2.21 and 2.38 Å; nearest metal Zn at 3.03 Å", "moved_from_there_Å": 0.41, "s_electrons_gained_in_r²SCAN": 0.14, "initial-state_shift_in_r²SCAN_eV": 0.18, "of_which_the_change_from_the_perfect_film_eV": 0.16, "shift_with_the_hole_eV": {"r²SCAN": -0.28, "LAK": -0.31, "HSE06": -0.28}}, {"line": "In 3d of atom 1", "is": "a metal with a share of the trapped electrons", "neighbours": "O at 2.07, 2.11 and 2.12 Å; nearest metal In at 2.77 Å", "from_the_defect_Å": 1.46, "in_the_perfect_film": "O at 2.05, 2.12, 2.12, 2.15 and 2.23 Å; nearest metal Zn at 3.22 Å", "moved_from_there_Å": 1.22, "s_electrons_gained_in_r²SCAN": 0.13, "initial-state_shift_in_r²SCAN_eV": 0.2, "of_which_the_change_from_the_perfect_film_eV": 0.19, "shift_with_the_hole_eV": {"r²SCAN": -0.21, "LAK": -0.27, "HSE06": -0.19}}], "other_atoms_within_4_Å": {"columns": "the atom (and its neighbours), its distance from the defect in Å, its initial-state shift in r²SCAN, and the change in that from the perfect film, in eV", "rows": ["O 146 (In3) 2.21 -0.27 -0.11", "O 128 (In2Zn) 2.67 -0.54 -0.21", "Zn 69 (4 O) 2.76 0.04 0.19", "In 22 (5 O, was 6 O) 2.78 -0.52 -0.06", "O 154 (In2Zn2, was InZn2) 3.11 -0.66 -0.16", "O 153 (InZn2, was In2Zn2) 3.22 -0.42 -0.21", "In 6 (5 O, was 4 O) 3.27 -0.20 -0.18", "O 97 (In2Zn) 3.30 -0.40 -0.18", "O 78 (InGaZn) 3.32 -0.36 -0.01", "Zn 52 (4 O) 3.34 -0.32 -0.26", "O 108 (In3) 3.39 -0.27 -0.21", "In 21 (5 O) 3.44 -0.04 -0.02", "O 75 (In2Ga) 3.50 0.19 -0.05", "O 121 (In3, was In4) 3.60 -0.17 -0.11", "O 90 (In2Zn) 3.94 -0.41 0.03", "O 96 (In2Zn) 3.96 -0.65 0.20"]}, "initial-state_shifts_in_r²SCAN_of_the_cell's_95_O": {"mean_change_from_the_perfect_film_of_the_12_within_4_Å_eV": -0.06, "greatest_eV": {"here": 1.09, "at_the_same_sites_in_the_perfect_film": 1.15}, "number_over_+0.8_eV": {"here": 2, "at_the_same_sites_in_the_perfect_film": 4}}, "mean_seconds_for_one_hole_on_16_vCPUs,_with_the_last_two_starting_from_r²SCAN's_orbitals": {"the start in PBEsol": 208, "r²SCAN": 321, "LAK": 378, "HSE06": 1870}, "run_times": ["r²SCAN ground state, with core levels and field gradients, in VASP, 2 runs (167 to 168 atoms): 656 to 925 s each on 16 vCPUs (AMD EPYC, Intel Xeon).", "single points with a core hole in r²SCAN, then LAK, then HSE06, in VASP, 3 runs (167 atoms): 2,443 to 3,078 s each on 16 vCPUs (Intel Xeon).", "LAK ground state, with core levels and field gradients, in VASP (167 atoms): 912 s on 16 vCPUs (Intel Xeon).", "HSE06 ground state, with core levels and field gradients, in VASP (167 atoms): 2,602 s on 16 vCPUs (AMD EPYC)."]}